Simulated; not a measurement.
{"material": "amorphous SiO₂/largely crystalline HfO₂ with an oxide layer of 75% Gd and 25% Lu", "family": "dipole layers between amorphous silica and largely crystalline hafnia", "design": {"dopant": "Gd", "codopant": "Lu", "share": 25}, "added_cations_1e14_per_cm2": {"Gd": 5.44, "Lu": 1.81}, "method": "Learned potentials made this structure. NEP89 quenched the two films, and PET-MAD relaxed them, and then, with every mass set to 25 u, melted the middle of the stack at 5000 K, held it at 3200 K for 4.5 ps, cooled it to 1400 K in 9 ps and then to 100 K, and relaxed it. r²SCAN in VASP at 420 eV (PAW, Γ point, dipole correction) then relaxed it for up to 12 steps, towards 0.12 eV/Å. Atoms tagged 0 stayed where the potentials put them, and those tagged 2 moved as one body. A threshold shift is the vacuum step of a blank, which is the same stack with a layer of HfO₂, less this stack's. The learned potential is poor for open 4f shells, so it melted Y in place of Gd, and only the DFT relaxation tells the two apart. There Gd is trivalent, with its 4f electrons held in the core, so their levels are left out of the gap. Our DFT code has no PAW file of Eu, Gd or Yb with 4f in the core, so VASP calculated these cells. The undoped ones are our DFT code's.", "check_against_measurements": "This method missed its check: for six elements, differences between mean shifts were 0.32 V off, where 0.25 was allowed and predicting no change gives 0.44. That supports a large change's direction, and not its size. The other quantities are unchecked. Measured with Gd alone, in other stacks: about −0.35 V from a cap of unknown dose, though +0.11 V without the gate's silicon overlayer (Caraveo-Frescas et al., Applied Physics Letters, 2012). No measured shift was compared for Lu.", "limits": "There is no silicon channel, gate metal or fixed charge, and the layer was put at the interface by hand. The potentials have no explicit long-range electrostatics. PET-MAD's energies favour large dipoles more than r²SCAN's do, so it probably exaggerates differences between layers. The slab's free faces can set its gap. The melt's height is fixed by an assumed volume for each oxide, which the added thickness mostly repeats.", "note": "This is one small glass. Its step scatters from glass to glass by 0.6 to 1.2 V, depending on the layer, so only the mean of many is a prediction. A state's shares are of its weight inside VASP's PAW spheres, and another division would give other shares.", "zero_of_the_shifts": "The blank only adds HfO₂ to HfO₂, which should shift nothing, yet its vacuum step lies 0.26 ± 0.05 V from that of the stack with no layer, for an unknown cause. So the zero of these shifts is unsure by about that much, and those from the blank were mostly more negative than the measured ones.", "threshold_shift_of_all_cells_V": {"mean": -0.464, "standard_error": 0.085, "cells": 128, "mean_from_the_stack_with_no_layer": -0.2}, "r2SCAN": {"vacuum_step_hafnia_less_silica_eV": -0.936, "slab_gap_eV": 4.443, "highest_filled_state_shares": {"O": 0.88, "Si": 0.0, "Hf": 0.03, "Gd": 0.08, "Lu": 0.0}, "lowest_empty_state_shares": {"O": 0.15, "Si": 0.0, "Hf": 0.84, "Gd": 0.0, "Lu": 0.0}, "threshold_shift_V": -0.446, "largest_force_left_eV_per_angstrom": 0.183, "dopants": {"Gd": {"effective_coordination_number": 5.26, "oxygen_bond_angstrom": 2.293, "share_of_its_oxygens_on_Si": 0.41, "share_of_its_oxygens_on_Hf": 0.66}, "Lu": {"effective_coordination_number": 4.24, "oxygen_bond_angstrom": 2.109, "share_of_its_oxygens_on_Si": 0.5, "share_of_its_oxygens_on_Hf": 0.6}}, "Si_O_Si_bridges": 41, "oxygens_on_one_Si": 14, "O_O_bonds": 0}, "structure_from_the_learned_potentials": {"cell_angstrom": [10.5, 10.5, 29.0], "elements": "O O O O O O O O Si O Si O O O Si O Si O O Si O Si O O Si Si Si O O O Si O O O Si O Si O O O Si O O O O O O O O Si Si Si Si O Si O O O O Si O O Si O Si O Si O O O Si Si Hf O O Hf Hf O O O O Hf O O O O O Hf O Hf O O O O Hf O O Hf O Hf O Hf O O O O O O Hf O O O O Hf Hf Hf O Hf O O Hf O O O Hf O Hf O O O Hf Hf O O Hf O Hf O O O Hf O Hf O O Gd O Gd O Lu Gd Gd O O O O Gd O O O O Lu O Gd", "tags": "00101010110110110010100000011110010101010110100010100010111100111010101121212222121221211112112121121212221122221211212211212212212211211112121111111111111111111111", "positions_angstrom": [[5.346, 7.885, 5.678], [6.791, 5.822, 6.079], [10.175, 9.825, 12.284], [0.037, 2.566, 6.894], [9.363, 7.684, 11.05], [3.437, 4.273, 8.313], [0.332, 5.813, 12.397], [1.665, 0.792, 5.926], [6.071, 9.904, 12.684], [7.275, 1.813, 10.34], [1.586, 2.216, 6.688], [7.256, 4.497, 10.13], [1.398, 0.594, 10.738], [2.336, 8.826, 7.425], [8.363, 0.972, 9.497], [1.615, 3.255, 10.092], [7.77, 0.373, 6.527], [4.191, 5.452, 6.055], [8.334, 3.146, 12.35], [1.474, 7.513, 7.901], [5.744, 3.306, 11.822], [8.383, 5.905, 6.348], [7.542, 0.557, 8.123], [5.347, 9.317, 7.875], [9.937, 8.491, 6.138], [5.214, 8.133, 8.989], [2.143, 9.734, 6.064], [3.833, 8.477, 9.781], [7.516, 9.343, 12.172], [2.103, 0.08, 13.26], [0.606, 2.036, 10.678], [5.153, 6.782, 8.074], [8.458, 3.424, 8.214], [3.615, 2.589, 12.928], [2.932, 2.97, 9.128], [5.255, 0.631, 11.953], [5.375, 6.476, 6.477], [8.758, 10.005, 10.038], [8.534, 5.994, 7.974], [5.076, 8.627, 12.888], [9.028, 3.075, 6.716], [8.486, 0.976, 15.392], [9.633, 5.22, 10.187], [8.937, 9.77, 6.228], [2.026, 8.619, 11.676], [9.098, 7.178, 5.602], [3.725, 9.862, 5.623], [1.899, 6.135, 7.121], [9.8, 1.795, 9.726], [8.52, 4.809, 9.084], [8.944, 9.189, 11.394], [2.922, 4.879, 6.882], [5.168, 9.394, 6.246], [10.449, 7.977, 7.593], [6.886, 1.156, 15.206], [0.84, 8.941, 5.359], [6.239, 7.775, 10.178], [8.166, 5.986, 12.495], [0.48, 2.555, 12.192], [9.537, 6.148, 11.556], [6.382, 10.398, 5.813], [2.355, 1.893, 8.075], [1.278, 10.036, 11.974], [3.999, 2.326, 10.19], [7.267, 3.209, 11.195], [8.192, 1.866, 6.019], [4.62, 2.129, 11.7], [2.261, 3.598, 6.091], [1.643, 7.191, 9.48], [8.988, 4.465, 5.864], [2.748, 7.613, 10.604], [7.869, 5.74, 14.164], [3.72, 2.581, 23.215], [9.516, 6.47, 18.535], [2.43, 4.334, 23.585], [4.363, 0.979, 17.12], [1.054, 4.333, 22.116], [10.432, 9.583, 21.819], [7.712, 6.076, 21.625], [7.706, 9.578, 21.624], [3.78, 2.525, 15.798], [3.716, 9.581, 23.216], [3.39, 4.086, 19.141], [5.185, 6.082, 21.818], [4.87, 7.831, 23.637], [6.382, 4.394, 20.012], [2.458, 9.581, 21.633], [5.147, 4.567, 18.281], [1.584, 6.152, 17.519], [2.893, 6.248, 15.732], [6.655, 5.922, 17.879], [7.676, 7.83, 23.577], [3.282, 0.108, 15.647], [3.478, 6.374, 11.37], [1.053, 7.834, 22.117], [4.21, 6.468, 18.854], [2.425, 0.831, 23.587], [2.63, 9.883, 19.443], [1.63, 7.864, 19.803], [3.722, 6.081, 23.213], [8.546, 1.062, 18.548], [6.305, 4.333, 22.11], [5.832, 2.685, 18.029], [10.117, 7.834, 23.641], [4.872, 4.332, 23.638], [2.428, 7.834, 23.589], [1.904, 7.488, 14.686], [8.654, 4.02, 18.944], [8.965, 9.581, 23.208], [2.462, 6.085, 21.632], [10.434, 2.583, 21.819], [5.181, 9.583, 21.82], [1.013, 4.474, 19.916], [8.966, 2.582, 23.209], [4.906, 3.945, 14.673], [2.288, 1.733, 14.578], [4.868, 0.832, 23.64], [1.97, 2.616, 19.476], [7.675, 0.834, 23.573], [10.115, 0.832, 23.637], [0.206, 8.079, 18.067], [7.331, 8.94, 17.556], [7.678, 4.334, 23.586], [6.788, 7.82, 19.916], [6.298, 0.833, 22.108], [7.708, 2.59, 21.625], [7.751, 9.69, 19.39], [10.437, 6.084, 21.824], [10.119, 4.331, 23.639], [0.778, 2.629, 17.881], [1.051, 0.833, 22.115], [8.966, 6.08, 23.211], [1.356, 3.593, 14.409], [9.61, 9.126, 19.281], [6.3, 7.833, 22.107], [4.291, 9.61, 18.322], [2.441, 5.973, 19.484], [1.475, 9.715, 17.89], [1.215, 0.803, 20.06], [2.46, 2.579, 21.634], [7.802, 5.956, 19.466], [5.182, 2.583, 21.82], [7.358, 2.454, 19.356], [6.164, 0.528, 16.502], [4.571, 4.944, 16.376], [9.677, 2.802, 14.026], [6.509, 10.404, 14.172], [1.966, 4.509, 12.52], [8.832, 4.674, 14.923], [8.095, 9.074, 15.613], [5.706, 6.661, 11.922], [10.306, 4.56, 17.738], [4.224, 7.685, 15.876], [3.486, 5.238, 14.023], [0.531, 1.328, 15.294], [9.948, 8.986, 16.475], [10.317, 0.661, 17.205], [6.276, 5.319, 13.939], [6.409, 2.576, 14.702], [3.367, 1.33, 18.848], [6.486, 0.735, 20.047], [3.287, 8.957, 14.303], [7.86, 7.215, 14.816], [5.45, 7.857, 17.708]]}, "structure_after_r2SCAN": {"cell_angstrom": [10.5, 10.5, 29.0], "elements": "O O O O O O O O Si O Si O O O Si O Si O O Si O Si O O Si Si Si O O O Si O O O Si O Si O O O Si O O O O O O O O Si Si Si Si O Si O O O O Si O O Si O Si O Si O O O Si Si Hf O O Hf Hf O O O O Hf O O O O O Hf O Hf O O O O Hf O O Hf O Hf O Hf O O O O O O Hf O O O O Hf Hf Hf O Hf O O Hf O O O Hf O Hf O O O Hf Hf O O Hf O Hf O O O Hf O Hf O O Gd O Gd O Lu Gd Gd O O O O Gd O O O O Lu O Gd", "tags": "00101010110110110010100000011110010101010110100010100010111100111010101121212222121221211112112121121212221122221211212211212212212211211112121111111111111111111111", "positions_angstrom": [[5.346, 7.885, 5.678], [6.791, 5.822, 6.079], [10.14, 9.814, 12.253], [0.037, 2.566, 6.894], [9.28, 7.694, 10.985], [3.437, 4.273, 8.313], [0.328, 5.925, 12.354], [1.665, 0.792, 5.926], [6.034, 9.954, 12.653], [7.224, 1.85, 10.306], [1.586, 2.216, 6.688], [7.238, 4.532, 10.098], [1.324, 0.593, 10.644], [2.336, 8.826, 7.425], [8.332, 1.007, 9.493], [1.601, 3.268, 10.062], [7.77, 0.373, 6.527], [4.191, 5.452, 6.055], [8.332, 3.177, 12.282], [1.474, 7.513, 7.901], [5.722, 3.366, 11.788], [8.383, 5.905, 6.348], [7.542, 0.557, 8.123], [5.347, 9.317, 7.875], [9.937, 8.491, 6.138], [5.214, 8.133, 8.989], [2.143, 9.734, 6.064], [3.806, 8.501, 9.728], [7.487, 9.372, 12.179], [2.06, 0.175, 13.148], [0.579, 2.054, 10.641], [5.153, 6.782, 8.074], [8.458, 3.424, 8.214], [3.59, 2.634, 12.847], [2.932, 2.97, 9.128], [5.249, 0.674, 11.892], [5.375, 6.476, 6.477], [8.724, 10.046, 10.038], [8.534, 5.994, 7.974], [5.011, 8.707, 12.864], [9.028, 3.075, 6.716], [8.463, 1.154, 15.235], [9.642, 5.206, 10.178], [8.937, 9.77, 6.228], [2.01, 8.671, 11.623], [9.098, 7.178, 5.602], [3.725, 9.862, 5.623], [1.899, 6.135, 7.121], [9.756, 1.846, 9.717], [8.52, 4.809, 9.084], [8.896, 9.194, 11.369], [2.922, 4.879, 6.882], [5.168, 9.394, 6.246], [10.449, 7.977, 7.593], [6.856, 1.305, 15.096], [0.84, 8.941, 5.359], [6.195, 7.78, 10.212], [8.186, 5.956, 12.471], [0.505, 2.56, 12.163], [9.519, 6.178, 11.516], [6.382, 10.398, 5.813], [2.355, 1.893, 8.075], [1.229, 10.068, 11.907], [4.004, 2.334, 10.158], [7.242, 3.251, 11.156], [8.192, 1.866, 6.019], [4.62, 2.166, 11.663], [2.261, 3.598, 6.091], [1.592, 7.202, 9.474], [8.988, 4.465, 5.864], [2.712, 7.661, 10.555], [7.879, 5.826, 14.121], [3.583, 2.822, 22.873], [9.364, 6.719, 18.179], [2.294, 4.575, 23.243], [4.338, 1.217, 16.987], [0.918, 4.574, 21.773], [10.295, 9.824, 21.477], [7.575, 6.317, 21.283], [7.57, 9.819, 21.282], [3.727, 2.694, 15.648], [3.58, 9.822, 22.874], [3.192, 4.309, 18.803], [5.048, 6.323, 21.476], [4.734, 8.072, 23.294], [6.258, 4.631, 19.707], [2.321, 9.822, 21.291], [4.98, 4.813, 18.06], [1.44, 6.361, 17.199], [2.768, 6.323, 15.454], [6.509, 6.13, 17.586], [7.539, 8.071, 23.235], [3.317, 0.282, 15.461], [3.414, 6.392, 11.273], [0.917, 8.075, 21.775], [4.07, 6.679, 18.632], [2.289, 1.072, 23.245], [2.516, 10.148, 19.162], [1.444, 8.063, 19.519], [3.585, 6.322, 22.871], [8.415, 1.321, 18.311], [6.169, 4.574, 21.768], [5.65, 2.925, 17.794], [9.98, 8.075, 23.298], [4.736, 4.573, 23.296], [2.291, 8.075, 23.247], [1.814, 7.578, 14.413], [8.48, 4.27, 18.557], [8.828, 9.822, 22.866], [2.325, 6.326, 21.29], [10.298, 2.825, 21.477], [5.044, 9.824, 21.478], [0.886, 4.71, 19.684], [8.83, 2.823, 22.867], [4.851, 4.044, 14.543], [2.277, 1.832, 14.451], [4.731, 1.074, 23.298], [1.747, 2.895, 19.141], [7.538, 1.075, 23.231], [9.978, 1.073, 23.295], [0.141, 8.26, 17.774], [7.287, 9.147, 17.24], [7.541, 4.576, 23.244], [6.68, 8.064, 19.59], [6.161, 1.074, 21.766], [7.572, 2.831, 21.283], [7.647, 9.938, 19.069], [10.301, 6.325, 21.482], [9.983, 4.572, 23.297], [0.58, 2.957, 17.545], [0.915, 1.074, 21.773], [8.83, 6.321, 22.869], [1.381, 3.78, 14.338], [9.527, 9.453, 18.856], [6.164, 8.074, 21.765], [4.23, 9.883, 18.148], [2.266, 6.176, 19.173], [1.464, 9.846, 17.585], [1.017, 1.047, 19.69], [2.323, 2.82, 21.291], [7.685, 6.176, 19.135], [5.046, 2.824, 21.478], [7.228, 2.705, 19.07], [6.146, 0.778, 16.425], [4.416, 5.103, 16.164], [9.688, 2.865, 13.968], [6.471, 10.497, 14.122], [1.957, 4.601, 12.351], [8.858, 4.81, 14.974], [8.143, 9.215, 15.353], [5.557, 6.659, 11.989], [10.006, 4.84, 17.115], [4.067, 7.777, 15.658], [3.578, 5.376, 13.736], [0.531, 1.416, 15.133], [9.974, 9.146, 16.156], [10.268, 0.833, 17.126], [6.301, 5.39, 13.939], [6.364, 2.693, 14.522], [3.156, 1.575, 18.566], [6.345, 0.972, 19.716], [3.196, 9.08, 14.194], [7.891, 7.318, 14.697], [5.339, 8.092, 17.452]]}, "run_times": ["melt and quench of 2 cells with the learned potential PET-MAD, 64 runs (164 atoms): 1,991 to 5,593 s each on 4 vCPUs (AMD EPYC, Intel Xeon).", "r²SCAN relaxation in VASP, 128 runs (164 atoms): 2,190 to 6,919 s each on 16 vCPUs (AMD EPYC, Intel Xeon).", "a step, with no result as it stopped with an error, 8 runs: 3,705 to 4,633 s each on 16 vCPUs (AMD EPYC, Intel Xeon)."]}